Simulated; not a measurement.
{"formula": "Al2GeTe", "space_group": "I-42d", "property": "lattice thermal conductivity", "of": {"temperature_K": 300}, "method": {"name": "the phonons' Boltzmann equation with three-phonon, four-phonon and isotope scattering, and wave-like tunnelling between branches, on forces from r²SCAN+rVV10", "program": "The DFT code, phono3py 4.13 and FourPhonon 1.3, with our own scripts for the force constants", "known_error": "In our test of r²SCAN near 300 K on 44 crystals that are bonded in three dimensions, it lay typically 13% above single crystals' measured values and 50% above polycrystals', and one in ten was off by a factor of 2."}, "notes": ["The crystal is taken as perfectly ordered, and any mixing of its elements on one kind of site, as in a solid solution, would usually lower the conductivity, and greatly if their masses differ widely.", "The conductivity is a mean over directions, for the perfect lattice as it is at 0 K, whether or not that survives to this temperature.", "The force constants were fitted to the forces in 140 randomly displaced supercells, with Born charges found by perturbation theory with r²SCAN.", "The strongest bonds set the cubic forces' share, which says little of a loosely held atom.", "The carriers' medians are weighted by the heat that each mode carries, and that of the free path needn't be the product of the other two. These medians follow whichever modes still carry the heat, so more scattering can raise them.", "Branches are counted from the lowest at each wavevector.", "The phonons' mesh has 1,210 wavevectors, and a listed mode's share of the heat is that of all its equivalent wavevectors together. The modes nearest Γ also stand for the longer waves that the mesh misses, so their shares, and those of the lowest frequencies, depend on the mesh.", "Tunnelling between branches is in the conductivity, and is left out of the shares of the heat and of the medians.", "The grains' walls are taken to scatter every phonon. The values by axis within one grain have the bulk crystal's tunnelling.", "Wavevectors q are in the reciprocal axes of the conventional cell.", "The values leave out spin–orbit coupling.", "The remaining notes are on the crystal's structure and ground state.", "The gap in r²SCAN+rVV10 is typically 20 to 30% too narrow, by our tests.", "With spin–orbit coupling a gap in r²SCAN+rVV10 is usually too narrow, so it needn't be nearer the real one than the gap without."], "values": {"conductivity_W_per_m_K": 23, "conductivity_by_axis_W_per_m_K": {"a": 24, "b": 24, "c": 22}, "isotopically_pure_conductivity_W_per_m_K": 25, "conductivity_in_100_nm_grains_W_per_m_K": 7.7, "conductivity_by_axis_within_one_100_nm_grain_W_per_m_K": {"a": 7.9, "b": 7.9, "c": 7.3}, "frequency_below_which_heat_is_carried_in_100_nm_grains_cm-1": {"50%": 66, "90%": 114}, "percent_of_heat_by_the_lowest_three_branches_in_100_nm_grains": 55, "lattice_thermal_diffusivity_mm2_per_s": 16, "isochoric_heat_capacity_MJ_per_m3_K": 1.42, "heat_carriers": {"median_free_path_nm": 380, "median_speed_km_per_s": 2.5, "median_lifetime_ps": 140, "percent_of_heat_capacity_that_carries_half_the_heat": 1.0}, "frequency_below_which_heat_is_carried_cm-1": {"50%": 43, "90%": 94}, "percent_of_heat_by_frequency_cm-1": {"0 to 20": 12, "20 to 40": 32, "40 to 60": 30, "60 to 80": 10, "80 to 100": 8, "100 to 120": 5, "over 120": 3}, "percent_of_heat_by_branch": {"1": 33, "2": 29, "3": 19, "4": 2, "5": 3, "6": 3, "7 to 24": 11}, "modes_that_carry_the_most_heat": [{"branch": 3, "at": "q = (1/11, 0, 0)", "equivalent_wavevectors": 4, "frequency_cm-1": 24, "speed_km_per_s": 4.6, "lifetime_ps": 370, "percent_of_heat": 3.8}, {"branch": 1, "at": "q = (1/11, 0, 0)", "equivalent_wavevectors": 4, "frequency_cm-1": 16, "speed_km_per_s": 3.1, "lifetime_ps": 560, "percent_of_heat": 3.6}, {"branch": 2, "at": "q = (1/11, 0, 0)", "equivalent_wavevectors": 4, "frequency_cm-1": 16, "speed_km_per_s": 3.1, "lifetime_ps": 560, "percent_of_heat": 3.6}, {"branch": 3, "at": "q = (1/11, 0, 1/5)", "equivalent_wavevectors": 8, "frequency_cm-1": 38, "speed_km_per_s": 4.8, "lifetime_ps": 140, "percent_of_heat": 3.0}, {"branch": 1, "at": "q = (1/11, 0, 1/5)", "equivalent_wavevectors": 8, "frequency_cm-1": 18, "speed_km_per_s": 2.3, "lifetime_ps": 510, "percent_of_heat": 2.4}, {"branch": 3, "at": "q = (1/11, 1/11, 0)", "equivalent_wavevectors": 4, "frequency_cm-1": 37, "speed_km_per_s": 4.9, "lifetime_ps": 200, "percent_of_heat": 2.1}, {"branch": 2, "at": "q = (1/11, 0, 1/5)", "equivalent_wavevectors": 8, "frequency_cm-1": 25, "speed_km_per_s": 3.1, "lifetime_ps": 230, "percent_of_heat": 2.0}, {"branch": 2, "at": "q = (1/11, 1/11, 1/5)", "equivalent_wavevectors": 8, "frequency_cm-1": 23, "speed_km_per_s": 2.4, "lifetime_ps": 450, "percent_of_heat": 2.0}], "heat_capacity_weighted_anharmonic_linewidth_percent_of_frequency": 0.72, "cubic_forces_at_classical_thermal_displacements_percent_of_harmonic": 18, "four_phonon_percent_of_heat_carrying_phonons_scattering": 10, "tunnelling_percent_of_conductivity": 1}, "structure": {"cell": {"a": 5.963, "c": 11.924}, "sites": [["Al", "8d", 0.207, 0.25, 0.125], ["Ge", "4a", 0, 0, 0], ["Te", "4b", 0, 0, 0.5]], "relaxed_in": "r²SCAN+rVV10", "starting_structure": "a calculated one from the Alexandria database"}, "ground_state": {"method": "r²SCAN+rVV10", "program": "dft", "energy_above_hull_meV_per_atom": 0, "magnetic_order": "none"}, "notes_on_the_results": {"notes": ["The conductivity would be 11% higher without four-phonon scattering, and 1% higher in the relaxation-time approximation.", "Our own correction for the longest sound waves, which phono3py's mesh samples poorly, gives 12% of the conductivity.", "By the fitted force constants, the lowest optical mode at Γ is 75 cm⁻¹, moving the atoms mostly perpendicular to c, with 60% of its kinetic energy on Te, 22% on Al and 18% on Ge; and the lowest mode of the waves that double the cell, at q = (1/2, 1/2, 0), is 55 cm⁻¹, moving the atoms mostly perpendicular to c, with 55% of its kinetic energy on Te, 25% on Ge and 20% on Al.", "A separate calculation of its harmonic spectrum, by frozen waves, found no imaginary mode at its own wavevectors."]}, "run_times": {"this_property": ["Drawing of randomly displaced supercells: 1 s on 4 vCPUs (AMD EPYC).", "r²SCAN+rVV10 single point, 116 runs: from 7 s (32 atoms, 12 k-points) to 16 s (40 atoms, 9 k-points) on 16 vCPUs, summing to 20 min.", "r²SCAN+rVV10 single point, 28 runs (24 atoms): from 15 s to 23 s (both of those: 12 k-points) on 4 vCPUs (AMD EPYC), summing to 8.2 min.", "r²SCAN DFPT permittivity and Born charges with their ground state (8 atoms, 147 k-points, further k-points of its own for the field's response): 36 s on 4 vCPUs (AMD EPYC 9R45).", "phono3py and FourPhonon, phonon Boltzmann transport with three-phonon scattering and randomly sampled four-phonon processes, after a fit of force constants to given forces (8 atoms, 1,210 three-phonon q-points): 3.0 min on 16 vCPUs (Intel Xeon).", "Together these used 6.8 vCPU-hours."]}}